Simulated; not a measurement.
{"formula": "Nb2CrRu", "space_group": "P4/mmm", "property": "Bader charges", "method": {"name": "r²SCAN, with Bader's analysis of the density", "program": "our DFT code", "known_error": "In our tests on over 100 crystals, our DFT code's and VASP's mean charges of an element differed by 0.01 e in the median, and by about 0.3 e at most, in perchlorates, where our DFT code's match a calculation with all the electrons."}, "notes": ["A Bader charge is not an oxidation state: in a salt it's usually smaller, and in an alloy it also counts how the atoms share the space.", "Our own script averages the atoms' charges, and gives any maximum of the density on a bond between two like atoms of a non-metal or metalloid to those atoms.", "Electrons between the atoms, as in an electride, count as an atom's unless the density has a maximum there.", "The remaining notes are on the crystal's structure and ground state.", "r²SCAN puts the magnetic metals Cr, Fe and Co too low in energy beside many of their compounds, so one that has been made can seem unstable, most of all where that element is among its competing phases."], "values": {"mean_charges_e": {"Nb": 0.77, "Cr": -0.3, "Ru": -1.23}, "mean_basin_volumes_Å3": {"Nb": 14.3, "Cr": 13.4, "Ru": 18.7}}, "structure": {"cell": {"a": 3.114, "c": 6.268}, "sites": [["Nb", "2g", 0, 0, 0.2402], ["Cr", "1c", 0.5, 0.5, 0], ["Ru", "1d", 0.5, 0.5, 0.5]], "relaxed_in": "r²SCAN", "starting_structure": "a calculated one from the Alexandria database"}, "ground_state": {"method": "r²SCAN", "program": "our DFT code", "energy_above_hull_meV_per_atom": 49, "magnetic_order": "none"}, "run_times": {"this_property": ["Our DFT code, r²SCAN single point with Bader charges (4 atoms, 3,388 k-points): 19 s on 4 vCPUs (AMD EPYC)."]}}